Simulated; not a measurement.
{"formula": "C14H14O7Zn", "space_group": "P2_1", "property": "band gap under pressure", "method": {"name": "r²SCAN+rVV10, from cells of slightly less and more volume with the shape and atoms relaxed, at 0 K", "program": "dft", "known_error": "In our tests of r²SCAN on nine mostly stiff crystals without moments, the gap's dE/d ln V was on average 1.0 eV from the measured one and its dE/dP 7 meV per GPa, though a soft crystal's error per GPa can be many times that."}, "notes": ["Its molecules, chains or layers are only weakly bound to one another, so the modulus, and any slope per GPa, is rough.", "The remaining notes are on the crystal's structure and ground state.", "The gap in r²SCAN+rVV10 is typically 20 to 30% too narrow, by our tests."], "structure": {"cell": {"a": 5.956, "b": 7.099, "c": 15.706, "beta": 96.25}, "sites": [["Zn", "2a", 0.2161, -0.0194, 0.3415], ["H", "2a", -0.0267, 0.8518, 0.4564], ["H", "2a", 0.0275, 0.9156, 0.762], ["H", "2a", 0.1367, 0.9737, 0.066], ["H", "2a", 0.1394, 0.6827, 0.4442], ["H", "2a", 0.1768, 0.9887, 0.9117], ["H", "2a", 0.3163, 0.5355, 0.3229], ["H", "2a", 0.2895, 0.7927, 0.5991], ["H", "2a", 0.276, 0.9905, 0.6677], ["H", "2a", 0.3689, 0.4201, 0.6788], ["H", "2a", 0.345, 0.0242, 0.5624], ["H", "2a", 0.3575, 0.7265, 0.0019], ["H", "2a", 0.3873, 0.4114, 0.5798], ["H", "2a", 0.4091, 0.7153, 0.8446], ["H", "2a", 0.495, 0.3067, 0.8496], ["C", "2a", 0.0088, 0.9304, 0.8971], ["C", "2a", 0.0347, 0.423, 0.9488], ["C", "2a", 0.0741, 0.3917, 0.1858], ["C", "2a", 0.0673, 0.4308, 0.7941], ["C", "2a", 0.1212, 0.3925, 0.0347], ["C", "2a", 0.1661, 0.3919, 0.8832], ["C", "2a", 0.2517, 0.3446, 0.4224], ["C", "2a", 0.2919, 0.3135, 0.2029], ["C", "2a", 0.3437, 0.3171, 0.0531], ["C", "2a", 0.3872, 0.4035, 0.3501], ["C", "2a", 0.3907, 0.3266, 0.9015], ["C", "2a", 0.3648, 0.9292, 0.6172], ["C", "2a", 0.4257, 0.2777, 0.139], ["C", "2a", 0.4741, 0.2847, 0.9843], ["O", "2a", 0.0677, 0.7944, 0.4161], ["O", "2a", 0.1449, 0.9027, 0.2233], ["O", "2a", 0.1687, 0.1819, 0.4235], ["O", "2a", 0.1862, 0.4943, 0.7396], ["O", "2a", 0.2314, 0.4639, 0.4808], ["O", "2a", 0.3697, 0.2593, 0.2854], ["O", "2a", 0.4696, 0.3814, 0.6354]], "relaxed_in": "r²SCAN+rVV10", "starting_structure": "a measured one from the Crystallography Open Database"}, "values": {"gap_slope_with_pressure_meV_per_GPa": -114, "gap_slope_with_log_volume_eV": 1.93, "least_direct_gap_slope_with_log_volume_eV": 1.93, "hydrostatic_bulk_modulus_GPa": 16.9}, "ground_state": {"method": "r²SCAN+rVV10", "program": "dft", "energy_above_hull_meV_per_atom": 150, "band_gap_eV": 2.92, "magnetic_order": "none"}, "notes_on_the_results": {"notes": ["With 2% less and more volume (steps of 0.02 in ln V), and the shape and atoms relaxed, the pressure changes by +0.37 and −0.31 GPa, which is a bulk modulus of 16.9 GPa. Each 1% of volume changes a by 0.40%, b by 0.56% and c by 0.06%, and the angles too.", "The r²SCAN+rVV10 gap changes by −39 meV when squeezed and by +38 meV when stretched, so dE/d ln V is 1.93 eV and dE/dP is −114.0 meV per GPa.", "The gap stays direct, so the least direct gap has nearly the same slope.", "The remaining notes are on the crystal's structure and ground state.", "Its volume ends 6% smaller than in the measured structure from which it began. The calculation leaves out thermal and zero-point expansion."]}, "run_times": {"this_property": ["r²SCAN+rVV10 relaxation in a fixed cell, 7 runs (72 atoms, 60 k-points): from 87 s (7 steps) to 5.8 min (9 steps) on 16 vCPUs, summing to 26 min.", "r²SCAN+rVV10 single point with band energies, 3 runs (72 atoms, 18 k-points): from 47 s to 52 s (both of those: bands at 48 k-points) on 16 vCPUs (Intel Xeon), summing to 2.5 min.", "Together these used 7.7 vCPU-hours."]}}